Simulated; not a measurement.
{"formula": "LaPd4Ga2", "space_group": "P4_2/mnm", "property": "Bader charges", "method": {"name": "r²SCAN, with Bader's analysis of the density", "program": "our DFT code", "known_error": "In our tests on over 100 crystals, our DFT code's and VASP's mean charges of an element differed by 0.01 e in the median, and by about 0.3 e at most, in perchlorates, where our DFT code's match a calculation with all the electrons."}, "notes": ["A Bader charge is not an oxidation state: in a salt it's usually smaller, and in an alloy it also counts how the atoms share the space.", "Our own script averages the atoms' charges, and gives any maximum of the density on a bond between two like atoms of a non-metal or metalloid to those atoms.", "Electrons between the atoms, as in an electride, count as an atom's unless the density has a maximum there."], "values": {"mean_charges_e": {"La": 1.58, "Pd": -0.53, "Ga": 0.27}, "mean_basin_volumes_Å3": {"La": 21.1, "Pd": 18.7, "Ga": 14.2}}, "structure": {"cell": {"a": 7.902, "c": 3.975}, "sites": [["La", "2a", 0, 0, 0], ["Pd", "8i", 0.1666, 0.5812, 0], ["Ga", "4f", 0.277, 0.277, 0]], "relaxed_in": "r²SCAN", "starting_structure": "a calculated one from the Alexandria database"}, "ground_state": {"method": "r²SCAN", "program": "our DFT code", "energy_above_hull_meV_per_atom": 51, "magnetic_order": "none"}, "run_times": {"this_property": ["Our DFT code, r²SCAN single point with Bader charges (14 atoms, 350 k-points): 74 s on 4 vCPUs (Intel Xeon)."]}}